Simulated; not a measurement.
{"formula": "Pd6PtAu", "space_group": "C2/m", "property": "magnetocrystalline anisotropy and orbital moments", "method": {"name": "r²SCAN with spin–orbit coupling, in the projected form, by second variation, summed by tetrahedra, without the spins' canting", "program": "dft", "known_error": "On 20 ferromagnetic metals in our tests, given their measured structures and orders, it had the measured easy direction for 16 and the anisotropy constant within a factor of two for 10, but another order can reverse its sign. r²SCAN has no unique form for spins that can tilt. On 60 random magnets with small cells, in the DFT code but with smearing, older PAW data and coarser k-meshes, the spin–orbit part in its multicollinear form, which we trust less, differed from the projected form's by a median of 21%, and had the other sign for 6."}, "notes": ["The anisotropy field is 2K/M, the magnetic hardness is √(K/μ₀M²), and the bound on the energy product is for a coercivity as large as that field.", "With so heavy an element, second variation can be a third off a self-consistent result.", "The anisotropy is for 0 K, and includes the dipolar energy. We haven't tested the orbital moments against measurements.", "An element's sites are numbered as they come in the structure.", "The remaining notes are on the crystal's structure and ground state.", "The magnetic orders were compared without spin–orbit coupling, which is strong on Pt, and can change which is lowest."], "caution": "The crystal's structure or ground state is in some doubt; see the notes after the results.", "structure": {"cell": {"a": 8.822, "b": 3.936, "c": 7.873, "beta": 116.42}, "sites": [["Pd", "4i", 0.249, 0, 0.3723], ["Pd", "4i", 0.2494, 0, 0.8772], ["Pd", "4i", 0.4984, 0, 0.7546], ["Pt", "2a", 0, 0, 0], ["Au", "2c", 0, 0, 0.5]], "relaxed_in": "r²SCAN", "starting_structure": "a calculated one from the Alexandria database"}, "values": {"anisotropy_constant_MJ_per_m3": 3.56, "anisotropy_energy_meV_per_magnetic_atom": 0.39, "easy_axis": "[301]", "hard_axis": "b", "direction_is_clear_of_the_k_point_error": true, "anisotropy_field_T": 35, "magnetic_hardness_parameter": 8.35, "bound_on_the_energy_product_kJ_per_m3": 13, "spin_magnetisation_T": 0.25, "orbital_moments_μB": {"spins along [301]": {"Pd1": 0.025, "Pd2": 0.027, "Pd3": 0.019, "Pt": 0.256, "Au": 0.025}, "spins along [0.14 0 1]": {"Pd1": 0.023, "Pd2": 0.008, "Pd3": 0.034, "Pt": 0.236, "Au": 0.032}}}, "ground_state": {"method": "r²SCAN", "program": "dft", "energy_above_hull_meV_per_atom": 8, "magnetic_order": "ferromagnetic"}, "notes_on_the_results": {"notes": ["Spin–orbit coupling is added to the collinear state by second variation. In r²SCAN the spin moments within atomic spheres are Pd1 0.33, Pd2 0.40, Pd3 0.35, Pt 0.56, Au 0.06 μB. The magnetic atoms are taken to be those of Pd1, Pd2, Pd3 and Pt.", "The easiest direction is [301]. Spins along [0.14 0 1] cost 0.389 meV per magnetic atom more, and along b, the hardest, 0.496. The barrier between the first two is K = 3.56 MJ/m³, to within about 0.62 from the k-points and how they are summed.", "In meV per magnetic atom, the energy along [0.14 0 1] less that along [301] is made of +0.254 from spin–orbit coupling in second variation with smearing, +0.135 from removing the smearing and +0.000 from the dipolar fields between the atoms (without a sample's shape). Half the change in each element's spin–orbit energy is Pd −0.030, Pt +0.295, Au −0.068. That splits what two elements cause together equally between them, and would add up to the first part if second order were exact. The shares leave out what removing the smearing adds, so they are at best a rough guide to which element causes the anisotropy.", "Orbital moments are means over a site's atoms, projected on orthogonalised (Löwdin) atomic orbitals, in second variation, and positive where parallel to the atom's spin.", "The dipolar part is summed over the spin density of the run without spin–orbit coupling. It leaves out each atom's field on itself, taking an atom to be all the points that lie nearest to it.", "In its projected form, r²SCAN sees the spin density only along the direction that is being tested, so a tilt of the spins away from that direction has no exchange field. Symmetry lets the spins cant when they lie along some of these directions. The projected form leaves out the energy of that canting, which can exceed the whole anisotropy, and reverse its sign.", "The finest k-mesh has 10,125 points. The directions' energies are summed on it by tetrahedra, which have no smearing but converge more slowly with the k-mesh. The density, the spin and orbital moments and the elements' shares have a Gaussian smearing of 0.1 eV. The PAW data and the cutoff, of 627 eV, are the defaults of the DFT code.", "The remaining notes are on the crystal's structure and ground state.", "DFT often gives a metal weak moments that the real one lacks, so this one's may not be real.", "Spin–orbit coupling takes the ground state's largest spin moment from 0.53 to 0.32 μB."]}, "run_times": {"this_property": ["r²SCAN single point (8 atoms, 375 k-points, spin-polarised): 27 s on 8 vCPUs (Intel Xeon).", "NumPy and SciPy, dipolar sum over the spin density: 3 s on 8 vCPUs (Intel Xeon).", "r²SCAN single point with force-theorem magnetic anisotropy, continued from the converged state, 2 runs (8 atoms, 375 k-points, spin-polarised): 3.7 min (3,000-point k-mesh for the non-self-consistent bands) and 8.4 min (10,125-point k-mesh for the non-self-consistent bands) on 8 vCPUs (Intel Xeon).", "Together these used 1.7 vCPU-hours."]}}